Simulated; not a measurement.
{"formula": "CsCoRhF6", "space_group": "Imma", "property": "relaxed structure and formation energy", "method": {"name": "r²SCAN+U (U = 2.3 eV on Co)", "program": "dft", "known_error": "On oxides and halides with a U in our tests, it missed measured formation enthalpies by 0.03 eV per atom and volumes by 1% on average. Its competing phases and elements may have used any of our builds. Put on one zero, their energies agreed within 0.13 meV per atom in nine of ten, but about one magnetic run in fifty ended in another state."}, "notes": ["A learned potential took the relaxation's first steps, and DFT finished it. No distortion of lower symmetry was looked for, except any that an order of spins or orbitals brings, so the crystal may be unstable against one.", "The hull is built from a list of measured and predicted phases of these elements, in the same method. Most of those were relaxed by a learned potential and then loosely by DFT, which in a few left the potential's cell as it was.", "The energies of the metals with a U, and of O₂, F₂ and Cl₂, each have a shift that is fitted to measured formation enthalpies.", "In our tests on fluorides of Cr and Co, the method favoured the metal's higher valence by about 0.2 eV per metal atom, which bears on the energy above the hull.", "A label such as F1 counts that element's sites, in the structure's order.", "The formation energy is relative to bcc Cs, Co's fitted energy, fcc Rh and F₂'s fitted energy.", "Our list of phases has no other structure of this formula, so none was compared.", "In our tests on five chlorides and bromides, the gap in r²SCAN with a U was up to 1.5 eV too narrow. We have tested no fluoride, whose gap may be several eV too narrow.", "r²SCAN+U can choose the wrong magnetic order, or give one to a crystal that really has none."], "caution": "Some of these results are doubtful; see the notes after them.", "structure": {"cell": {"a": 7.445, "b": 7.322, "c": 10.491}, "sites": [["Cs", "4e", 0, 0.25, 0.6157], ["Co", "4c", 0.25, 0.25, 0.25], ["Rh", "4a", 0, 0, 0], ["F", "4e", 0, 0.25, 0.3174], ["F", "4e", 0, 0.25, 0.9255], ["F", "16j", 0.1958, 0.0465, 0.1231]], "relaxed_in": "r²SCAN+U (U = 2.3 eV on Co)", "before_relaxation": {"source": "a guess, made by putting other elements into another crystal's structure, and relaxing or resizing it with learned potentials", "space_group": "Imma", "cell": {"a": 7.302, "b": 7.309, "c": 10.482}, "sites": [["Cs", "4e", 0, 0.25, 0.6115], ["Co", "4c", 0.25, 0.25, 0.25], ["Rh", "4a", 0, 0, 0], ["F", "4e", 0, 0.25, 0.3159], ["F", "4e", 0, 0.25, 0.9219], ["F", "16j", 0.2004, 0.0534, 0.1236]]}}, "values": {"formation_energy_eV_per_atom": -2.346, "energy_above_hull_meV_per_atom": 0, "band_gap_eV": 1.6, "gap_is_direct": true, "least_direct_gap_eV": 1.6, "density_g_per_cm3": 4.75, "volume_Å3_per_atom": 15.89, "magnetic_order": "antiferromagnetic", "kind_of_order_is_decided_in_this_method": true, "net_moment_μB_per_formula_unit": 0.0, "dimensions_of_bonding": 3, "is_polar": false, "nearest_neighbours_Å": {"Rh–F": 1.98, "Co–F": 1.99, "Cs–F": 3.13}, "neighbours": {"Cs": "6 F (1 at 3.13, 4 at 3.14 and 1 at 3.25 Å) [CsF₆ octahedron; 12 more F at 3.69 to 3.79 Å]", "Co": "6 F (2 at 1.99 and 4 at 2.04 Å) [CoF₆ octahedron, angles 86 to 94°]", "Rh": "6 F (4 at 1.98 and 2 at 1.99 Å) [RhF₆ octahedron, angles 84 to 96°]", "F1": "2 Co at 1.99 Å (138° apart) and 1 Cs at 3.13 Å", "F2": "2 Rh at 1.99 Å (134° apart) and 1 Cs at 3.25 Å", "F3": "1 Rh at 1.98 Å, 1 Co at 2.04 Å (Rh–F–Co 134°) and 1 Cs at 3.14 Å"}, "shortest_distances_of_other_pairs_Å": {"Rh–Rh": 3.66, "Co–Rh": 3.7, "Co–Co": 3.72}, "lowest_mixture_of_other_formulas": [{"formula": "CsRhF4", "space_group": "P-1", "share_of_atoms": 0.667, "formation_energy_eV_per_atom": -2.291, "structure_is_by_analogy": true}, {"formula": "CoF2", "space_group": "P4_2/mnm", "share_of_atoms": 0.333, "formation_energy_eV_per_atom": -2.363, "structure_is_from": "the Materials Project"}], "energy_above_that_mixture_meV_per_atom": -31}, "notes_on_the_results": {"notes": ["Through its 6 F, Co shares corners with 2 Co (Co–F–Co 138°) and 4 Rh. Through its 6 F, Rh shares corners with 4 Co and 2 Rh (Rh–F–Rh 134°). That count leaves out Cs.", "The relaxed crystal is itself among the listed phases, one built by analogy with a form of CsCoVF₆.", "Occupations of the d shells' natural orbitals, out of 1 for each spin, with U = 2.3 eV on Co: Co, majority 1.00 × 3, 0.99 × 2 and minority 0.99 × 2, 0.10, 0.08, 0.04.", "The electrons with a U may settle in several states, and this is the lowest that a search found in this cell.", "The band gap is direct, at Γ."]}, "run_times": {"relaxation_and_ground_state": ["The learned potential PET-OMat, first guess at the structure, which DFT may not use (18 atoms): 8 s on 4 vCPUs (Intel Xeon).", "r²SCAN+U single point, 11 runs: from 8 s (18 atoms, 3×3×3 k-mesh, light settings) to 57 s (36 atoms, 16 k-points, spin-polarised, light settings) on 4 vCPUs (Intel Xeon), summing to 4.5 min.", "r²SCAN+U single point, 7 runs (spin-polarised): from 8 s (36 atoms, 16 k-points, light settings) to 78 s (18 atoms, 5×5×5 k-mesh) on 16 vCPUs, summing to 3.6 min.", "r²SCAN+U search for the lowest filling of the orbitals, 2 runs (18 atoms, 2×2×2 k-mesh, spin-polarised, light settings): 28 s to 5.7 min each on 4 vCPUs (Intel Xeon).", "r²SCAN+U relaxation (18 atoms, 3×3×3 k-mesh, spin-polarised, 5 steps): 8 s on 16 vCPUs (AMD EPYC).", "r²SCAN+U single point with band energies, 2 runs (18 atoms, 5×5×5 k-mesh, spin-polarised): 18 s (bands at 5 k-points) and 69 s (bands at 77 k-points) on 16 vCPUs (Intel Xeon).", "Together these used 2.1 vCPU-hours."]}}